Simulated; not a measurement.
{"formula": "Zn2Al2S5", "space_group": "P2_1", "property": "Pockels effect", "method": {"name": "r²SCAN perturbation theory for χ⁽²⁾, the Raman tensors, the Born charges and the vibrations at Γ, in a clamped cell at 0 K and at low optical frequency", "program": "The DFT code, with our own scripts for combining those by Veithen, Gonze and Ghosez's formula", "known_error": "In our tests on ten bulk crystals with gaps over 1.5 eV in r²SCAN, a main entry was typically 16% from the measured one and 0.6 to 1.3 times it, but three or four times off against films of AlN and GaN, and other entries were rougher."}, "notes": ["r is in Voigt's notation, with x along a, y along b and z normal to both. Symmetry gives the entries that aren't listed, and all change sign in the inverted crystal.", "Each largest value is over all polarisations of the light and directions of the field. The field's sense, which isn't given, is the one that makes r positive, and its parts' signs follow that.", "A field E changes the refractive index n by −n³rE/2.", "The electrons' and the ions' parts are given for the six largest entries only.", "The remaining notes are on the crystal's structure and ground state.", "The gap in r²SCAN is typically 20 to 30% too narrow, by our tests."], "values": {"largest_r_pm_per_V": 1.29, "largest_n3r_pm_per_V": 14.0, "largest_n3r_over_the_permittivity_along_the_field_pm_per_V": 1.79, "of_the_largest_r": {"light_polarised": "along b", "field": "along b", "electrons_part_pm_per_V": 1.29, "ions_part_pm_per_V": 0.0, "clamped_permittivity_along_the_field": 7.8, "vibrations_that_give_most": [{"frequency_cm-1": 329, "part_pm_per_V": -0.27, "kinetic_energy": "89% on S"}, {"frequency_cm-1": 270, "part_pm_per_V": 0.12, "kinetic_energy": "80% on S and 15% on Zn"}, {"frequency_cm-1": 442, "part_pm_per_V": -0.1, "kinetic_energy": "53% on S and 47% on Al"}]}, "r_pm_per_V": {"r22": 1.29, "r32": -0.94, "r12": -0.85, "r43": -0.84, "r61": -0.75, "r41": 0.03, "r63": -0.01, "r52": 0.0}, "electrons_parts_pm_per_V": {"r22": 1.29, "r32": -0.7, "r12": -0.65, "r43": -0.69, "r61": -0.64, "r41": -0.02}, "ions_parts_pm_per_V": {"r22": 0.0, "r32": -0.24, "r12": -0.2, "r43": -0.15, "r61": -0.11, "r41": 0.05}, "refractive_indices_for_light_polarised": {"at θ = 31° from z and φ = 180° from x": 2.192, "at θ = 59° from z and φ = 0° from x": 2.194, "along b": 2.212}}, "structure": {"cell": {"a": 6.508, "b": 6.148, "c": 9.895, "beta": 109.16}, "sites": [["Zn", "2a", 0.0304, 0, 0.3893], ["Zn", "2a", 0.2388, 0.9863, 0.8077], ["Al", "2a", 0.1614, 0.4996, -0.0001], ["Al", "2a", 0.3712, 0.4972, 0.3968], ["S", "2a", 0.0406, 0.6156, 0.4009], ["S", "2a", 0.1639, 0.1299, 0.0037], ["S", "2a", 0.2433, 0.6119, 0.8091], ["S", "2a", 0.3758, 0.1286, 0.4057], ["S", "2a", 0.4276, 0.6228, 0.1983]], "relaxed_in": "r²SCAN", "starting_structure": "a calculated one from the Materials Project"}, "ground_state": {"method": "r²SCAN", "program": "dft", "energy_above_hull_meV_per_atom": 15, "magnetic_order": "none"}, "notes_on_the_results": {"notes": ["The electrons' response keeps r²SCAN's own gap, which is about 3.7 eV on its k-mesh, though a mesh can miss the band edges. The cell is clamped, as above its acoustic resonances, so the part that a piezoelectric strain adds is left out.", "The product n³r is largest for about the same light and field as r.", "The ratio of n³r to the clamped permittivity along the field is largest for about the same light and field as r."]}, "run_times": {"this_property": ["r²SCAN DFPT Raman tensors and χ⁽²⁾ with their ground state (18 atoms, 18 k-points, further k-points of its own for the field's response): 4.3 min on 16 vCPUs (Intel Xeon).", "r²SCAN DFPT Γ-point phonons, permittivity and Born charges with their ground state (18 atoms, 24 k-points, further k-points of its own for the field's response): 4.8 min on 4 vCPUs (Intel Xeon Platinum 8259CL).", "Together these used 88 vCPU-minutes."]}}